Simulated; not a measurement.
{"formula": "Fe3Al", "space_group": "Fm-3m", "property": "relaxed structure and ground state", "method": {"name": "LDA", "program": "dft", "in_general": "The crystal is relaxed with density functional theory in a plane-wave PAW code, using LDA, the local density approximation, with spin. DFT starts from a learned potential's guess (PET-MAD or PET-OMat) where that lies near the starting structure, and from the starting structure too where the guess goes far. A few collinear magnetic orders are tried wherever a moment survives, and the relaxation keeps the starting symmetry unless such an order lowers it. All this is at 0 K, for perfectly ordered crystals, without zero-point energy, spin–orbit coupling, a Hubbard U or long-range dispersion forces.", "caveats": ["Its PAW files were made for PBE, and in tests two programs' LDA formation energies typically differed by 0.01 eV per atom, and by 0.02 in oxides."]}, "values": {"volume_Å3_per_atom": 10.63, "density_g_per_cm3": 7.6, "formation_energy_eV_per_atom": -0.096, "band_gap_eV": 0.0, "magnetic_order": "antiferromagnetic", "net_spin_moment_μB_per_formula_unit": 0.0, "largest_atomic_spin_moment_μB": 2.19}, "structure": {"cell": {"a": 5.541}, "sites": [["Fe", "4a", 0, 0, 0], ["Fe", "8c", 0.25, 0.25, 0.25], ["Al", "4b", 0.5, 0.5, 0.5]], "relaxed_in": "LDA", "starting_structure": "a calculated one from the Materials Project", "before_relaxation": {"space_group": "Fm-3m", "cell": {"a": 5.774}, "sites": [["Fe", "4a", 0, 0, 0], ["Fe", "8c", 0.25, 0.25, 0.25], ["Al", "4b", 0.5, 0.5, 0.5]]}}, "notes_on_the_results": {"notes": ["Relaxed Fe₃Al: space group Fm-3m, 4 atoms in the primitive cell, 10.63 Å³ per atom, 7.60 g/cm³", "Neighbours: Fe1 has 8 Fe at 2.40 Å and 6 Al at 2.77 Å. Fe2 has 10 Fe (4 at 2.40 and 6 at 2.77 Å) and 4 Al at 2.40 Å. Al has 14 Fe (8 at 2.40 and 6 at 2.77 Å). The shortest Al–Al distance is 3.92 Å.", "Formation energy: −0.096 eV per atom, from hcp Fe (space group P6_3/mmc; LDA puts this form 160 meV per atom lower than bcc Fe) and fcc Al (space group Fm-3m).", "Magnetism: undecided, since the lowest states are too close to rank with confidence. One has a net moment of 5.0 μB per formula unit, and the results here are for another, which is antiferromagnetic, with no net moment. Spins are opposed in 1/4 of the Fe1–Fe2 pairs at 2.40 Å and in half of the Fe2–Fe2 pairs at 2.77 Å. The moments within atomic spheres, whose radii are about 0.4 of each atom's shortest bond and so grow with it, are Fe1 ±2.19, Fe2 ±0.74 μB.", "This is the lowest state found from 14 collinear starts. On the structure relaxed from parallel spins, rougher runs with fewer k-points give the states these energies in meV per Fe, by the share of pairs that are opposed: parallel (1.5 to 2.2 μB on Fe), 0; this order (1/4 of Fe1–Fe2 at 2.41 Å, half of Fe2–Fe2 at 2.79 Å and half of Fe1–Fe1 at 3.94 Å), +3.8; parallel, +5.8. With each relaxed and with the full k-points, this state lies 2.0 meV per Fe below parallel spins. The list leaves out further states, from +21 up.", "This order strains the crystal by up to 0.4% and shifts atoms by up to 0.01 Å, which is averaged out in the structure above.", "Band gap (LDA): none, so it is a metal. The density of states at the Fermi level, averaged over about 0.1 eV, is 0.84 per eV per atom."]}, "run_times": {"this_calculation": ["LDA single point, 14 runs: from 3 s (4 atoms, 6×6×6 k-mesh, spin-polarised) to 12 s (16 atoms, 256 k-points, spin-polarised, light settings) on 4 vCPUs (AMD EPYC), summing to 75 s.", "LDA single point (8 atoms, 2,916 k-points, spin-polarised): 9 s on 16 vCPUs (Intel Xeon).", "LDA relaxation, 2 runs (4 atoms, spin-polarised, 5 steps): 5 s (1,024 k-points) and 10 s (17×17×17 k-mesh) on 4 vCPUs (AMD EPYC).", "LDA relaxation, 3 runs (spin-polarised): from 6 s (8 atoms, 500 k-points, 6 steps) to 10 s (8 atoms, 500 k-points, 5 steps) on 16 vCPUs, summing to 23 s.", "LDA single point, 5 runs (spin-polarised, light settings): from 5 s to 18 s (both of those: 4 atoms, 9×9×9 k-mesh) on 4 vCPUs (AMD EPYC), summing to 54 s.", "LDA single point with band energies (8 atoms, 1,323 k-points, bands at 266 k-points, spin-polarised): 10 s on 16 vCPUs (AMD EPYC).", "Together these used 21 vCPU-minutes."]}}